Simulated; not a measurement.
{"formula": "RuGa6", "space_group": "Cmcm", "property": "optical response and colour of a metal", "method": {"name": "r²SCAN", "program": "dft", "known_error": "In our tests on 21 metals, its reflectance near 633 nm missed the measured one by 4 percentage points in the median, but by 19 to 28 in copper, TiN and AuAl₂, and in an earlier test by 38 in VN."}, "notes": ["The spectrum is that of independent particles, without local fields or spin–orbit coupling. The free electrons' damping isn't calculated, but taken as 0.1 eV. The transitions between bands are smeared by 0.1 eV, and their lifetimes, which would smooth peaks and dips, are left out.", "A reflectance is a flat surface's at normal incidence, and the colour is that of its mirror reflection in daylight. They and ε are means over polarisations. The film is free-standing and has that mean ε, and the sunlight is AM1.5G. The sphere is far smaller than the wavelength, and a value for a range is a mean over photon energy. The dip is the lowest clear local minimum from 390 to 750 nm, and its place is only rough.", "The lowest plasmon is taken as the first energy at which ε₁ rises through zero with an ε₂ under 2, or under 5 if that zero is sharp. The strongest peak of energy loss can lie far higher. Over 8 eV ε₁ often grazes zero, so the plasmon can be many eV wide, and another zero could have counted. Its energy hasn't been tested against measurement."], "structure": {"cell": {"a": 7.308, "b": 6.609, "c": 9.33}, "sites": [["Ru", "4c", 0, 0.035, 0.25], ["Ga", "8e", 0.183, 0, 0], ["Ga", "8f", 0, 0.3651, 0.1044], ["Ga", "8g", 0.1797, 0.7033, 0.25]], "relaxed_in": "r²SCAN", "starting_structure": "a calculated one from the Alexandria database"}, "values": {"unscreened_plasma_energy_of_free_electrons_eV": 3.22, "least_unscreened_plasma_energy_over_polarisations_eV": 2.45, "polarisation_of_plasmon_and_onset": "along b", "lowest_plasmon_eV": 14.98, "interband_onset_eV": null, "reflectance_percent": {"450 nm": 60, "550 nm": 62, "633 nm": 64, "650 nm": 64}, "permittivity_at_633_nm": {"ε1": 4.9, "ε2": 43}, "dip_in_reflectance": {"wavelength_nm": 470, "reflectance_percent": 60}, "interband_ε2": {"0.5 eV": 52, "0.75 eV": 49, "1 eV": 45, "1.25 eV": 39, "1.5 eV": 42, "2 eV": 41, "3 eV": 30, "5 eV": 9.4}, "colour_CIELAB": {"L*": 83, "a*": 1, "b*": 1, "C*": 1}, "sunlight_absorbed_by_an_opaque_piece_percent": 38, "daylight_through_a_10_nm_film_percent": 11, "width_of_hyperbolic_range_eV": 0.0, "absorption_of_a_small_sphere_in_water_um2_per_um3": {"400 to 700 nm": 7.7, "700 to 1350 nm": 2.8}, "mean_interband_ε2_from_800_to_2500_nm": 45}, "ground_state": {"method": "r²SCAN", "program": "dft", "energy_above_hull_meV_per_atom": 119, "magnetic_order": "none"}, "notes_on_the_results": {"notes": ["The free electrons' plasma energy is 3.22 eV (2.5 along a, 4.0 along b and 3.0 along c). The plasmon is given for light polarised along b, where the crystal conducts best. That polarisation's ε₁ first rises through zero at 0.46 eV, but with an ε₂ of 83 that is too damped to count as a plasmon. The lowest zero that is sharp, or has little loss, is the plasmon at 14.98 eV.", "For light polarised along b, the ε₂ of the transitions between bands is already over 1 at 0.3 eV, the lowest energy that is looked at, so no onset is given. A clear window, in which it stays under 1 just above the plasmon, is looked for only where the plasmon lies under 5 eV.", "At 633 nm, depending on the polarisation, it reflects 66% along a, 62% along b and 63% along c, a contrast of 5 points by the unrounded values.", "The absorption of a small sphere of it in water has no strong, clear peak between 0.5 and 5 eV, but rises to 35 μm² per μm³ by 5 eV. The sphere's plasmon needs ε₁ near −3.5 and a small ε₂.", "From 0.67 eV to 1.25 eV, ε₁ is negative for one polarisation and positive for another, and that is the widest of several such stretches. But to count as hyperbolic it has to be larger in size than ε₂ in both, and no such range is 0.05 eV wide. Within that stretch it comes nearest at 1.04 eV, where ε is 38 + 48i along a, −14 + 45i along b and 37 + 44i along c."]}, "run_times": {"this_property": ["r²SCAN single point with independent-particle optics (14 atoms, 288 k-points, 144-point k-mesh for the optics, 173 bands, k·p interpolation between the k-points): 3.9 min on 4 vCPUs (Intel Xeon)."]}}